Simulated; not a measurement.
{"formula": "As2TeSe2", "space_group": "R3m", "property": "dielectric response", "method": {"name": "r²SCAN perturbation theory for the field, and r²SCAN+rVV10 finite displacements for the vibrations, at 0 K", "program": "dft", "known_error": "In our tests against measurements, in r²SCAN, electronic permittivities of main-group and closed-shell compounds were typically 4% too high (65 crystals), and static ones over 40 were from 6 to 130% too high, the largest worst (8, mostly measured at room temperature)."}, "notes": ["In our tests on crystals that have gaps under 1.5 eV and no Pb or Bi, the electronic permittivity was up to 40% off.", "The indices and the reflectance, at normal incidence, hold well below the gap and above the vibrations, and the polarisability is by Clausius and Mossotti's relation. A single permittivity is a mean over directions, and the single index and the reflectance follow from the mean electronic permittivity. The principal indices are listed lowest first, and the birefringence is their spread.", "Tensors have x along a and y in the plane of a and b, and a Born tensor is that of the atom at its site's listed position, with a row for each direction of the field. An element's sites are numbered in the structure's order.", "The listed frequencies are harmonic, at Γ and transverse, with each degenerate set given once. Stability away from Γ wasn't calculated.", "The static permittivity is for a cell that keeps its shape, so it leaves out any part from a piezoelectric strain.", "The values leave out spin–orbit coupling.", "The remaining notes are on the crystal's structure and ground state.", "Without spin–orbit coupling, a narrow gap in r²SCAN+rVV10 of a compound of Sb, Te, Hg or Tl can be too wide as well as too narrow.", "With spin–orbit coupling a gap in r²SCAN+rVV10 is usually too narrow, so it needn't be nearer the real one than the gap without."], "caution": "Some of these results are doubtful; see the notes after them.", "structure": {"cell": {"a": 3.866, "c": 28.67}, "sites": [["As", "3a", 0, 0, 0], ["As", "3a", 0, 0, 0.214], ["Te", "3a", 0, 0, 0.3909], ["Se", "3a", 0, 0, 0.6059], ["Se", "3a", 0, 0, 0.8313]], "relaxed_in": "r²SCAN+rVV10", "starting_structure": "a calculated one from the Alexandria database"}, "values": {"static_permittivity": 699, "electronic_permittivity": 31.4, "ionic_permittivity": 668, "refractive_index": 5.61, "principal_refractive_indices": [4.232, 6.178, 6.178], "birefringence": 1.946, "reflectance_below_the_gap": 0.486, "electronic_polarisability_Å3_per_formula_unit": 26.9, "static_permittivity_tensor": [[1038, 0, 0], [0, 1038, 0], [0, 0, 22.1]], "electronic_permittivity_tensor": [[38.2, 0, 0], [0, 38.2, 0], [0, 0, 17.9]], "born_charges_e": [{"site": "As1", "mean": 5.26, "tensor": [[6.65, 0, 0], [0, 6.65, 0], [0, 0, 2.49]]}, {"site": "As2", "mean": 7.19, "tensor": [[9.68, 0, 0], [0, 9.68, 0], [0, 0, 2.23]]}, {"site": "Te", "mean": -2.15, "tensor": [[-3.16, 0, 0], [0, -3.16, 0], [0, 0, -0.13]]}, {"site": "Se1", "mean": -5.54, "tensor": [[-6.64, 0, 0], [0, -6.64, 0], [0, 0, -3.35]]}, {"site": "Se2", "mean": -4.76, "tensor": [[-6.53, 0, 0], [0, -6.53, 0], [0, 0, -1.23]]}], "infrared_active_frequencies_cm-1": [33, 58, 89, 141, 147, 157, 208, 236], "permittivity_that_each_adds": [635, 31.8, 0.3, 0.0, 0.05, 0.5, 0.61, 0.0], "other_optical_frequencies_cm-1": [], "highest_polar_longitudinal_frequency_cm-1": 236}, "ground_state": {"method": "r²SCAN+rVV10", "program": "dft", "energy_above_hull_meV_per_atom": 21, "magnetic_order": "none"}, "notes_on_the_results": {"notes": ["The least direct gap is only 0.72 eV in r²SCAN, whose gaps are usually too narrow, so the electronic permittivity and the figures that follow from it may be too large. In our tests r²SCAN's ε∞ was 7% above measurement in GaAs, but 29% in Cu₂O, whose band edge has d states.", "Of the 668 that the ions add to the mean permittivity, 635 comes from the vibration at 33 cm⁻¹ (kinetic energy 71% As, 18% Se and 10% Te). The polar vibrations' mean frequency, weighted by what each adds and taken over inverse squares, is 34 cm⁻¹.", "The lowest optical vibration's kinetic energy is 71% As, 18% Se and 10% Te, and the highest one's 69% As, 19% Se and 13% Te."]}, "run_times": {"this_property": ["r²SCAN+rVV10 finite-difference Γ-point phonons with their ground state, 2 runs (5 atoms): 66 s (432 k-points) and 2.4 min (1,350 k-points) on 16 vCPUs (AMD EPYC).", "r²SCAN DFPT permittivity and Born charges with their ground state (5 atoms, 432 k-points, 2,000-point k-mesh for the density and further k-points of its own for the field's response): 56 s on 16 vCPUs (AMD EPYC).", "Together these used 70 vCPU-minutes."]}}